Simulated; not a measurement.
{"formula": "TlNpWO6", "space_group": "Cm", "property": "orbital make-up of the electronic states", "method": {"name": "r²SCAN+U (U = 1 eV on Np and 3 eV on W), with Löwdin's projections of the states", "program": "dft", "known_error": "We haven't tested it with a U on an f shell, and without a U another choice of orbitals often changes a share by 10 to 60% of itself, and typically moves a centre by 0.1 eV, or by 0.3 for an early metal's d and 0.7 for a metal's p."}, "notes": ["The DFT code projects the states on free atoms' orbitals, made orthogonal by Löwdin's method, and our own script averages over energy, so counts and shares are approximate.", "A shell's centre is the mean energy of the middle 80% of its filled states, over all its element's atoms, and its marks are the means around their 10% and 90% points. Its count includes its share of the bonds, so a formally empty shell has one too.", "What a shell has below the lowest energy that is counted, as in the 2s bands of N, O and F, is left out, so its count can be short.", "Energies are from the valence-band top, and states are counted down to −12 eV, or −17 for Tl 6s. A shell may have gaps between its marks, so its centre is a mean and needn't be a level. Weight in a distant band can pull a mark far out, and the centre too.", "The U lowers the filled states of the shell that it acts on and raises the empty ones, so these figures depend on its size.", "In reality the 5f states of Np are much changed by spin–orbit coupling and by correlation, which are left out, so their figures are only a rough guide.", "The shares of the highest filled and the lowest empty state are means over any states that are degenerate with them. Those within 0.3 eV can differ, since a flatter band nearby can outweigh that state.", "The rest of the states lies in shells that aren't named, such as most elements' outer s, or in no orbital, as between the atoms. Most metals' empty p shells aren't projected on, so their neighbours' counts and shares take in part of that weight.", "The d shell of Np is wide enough to take in part of the neighbours' states, so its weight in the filled states can be too high.", "These states are calculated without spin–orbit coupling, which would split Tl 6p and W 5d.", "The remaining notes are on the crystal's structure and ground state.", "The ground state's moments on neptunium are the spins alone, without the orbital moments that spin–orbit coupling brings. The real moments on neptunium, and their order, may be quite different, or they may vanish.", "With spin–orbit coupling a gap in r²SCAN+U is usually too narrow, so it needn't be nearer the real one than the gap without.", "r²SCAN+U can choose the wrong magnetic order, or give one to a crystal that really has none."], "caution": "The crystal's structure or ground state is in some doubt; see the notes after the results.", "values": {"filled_shells": {"Tl 6s": {"electrons_per_atom": 1.9, "centre_eV": -3.79, "lower_mark_eV": -5.9, "upper_mark_eV": -1.7}, "Tl 6p": {"electrons_per_atom": 0.4, "centre_eV": -3.11, "lower_mark_eV": -5.5, "upper_mark_eV": -1.6}, "Np 6d": {"electrons_per_atom": 1.5, "centre_eV": -4.18, "lower_mark_eV": -6.0, "upper_mark_eV": -2.3}, "Np 5f": {"electrons_per_atom": 3.6, "centre_eV": -1.74, "lower_mark_eV": -3.9, "upper_mark_eV": -0.3}, "W 5d": {"electrons_per_atom": 2.9, "centre_eV": -5.22, "lower_mark_eV": -6.7, "upper_mark_eV": -3.2}, "O 2p": {"electrons_per_atom": 4.7, "centre_eV": -3.31, "lower_mark_eV": -5.7, "upper_mark_eV": -1.6}}, "shares_within_0.3_eV_of_the_valence_band_top_percent": {"Np 5f": 74, "O 2p": 21, "W 5d": 3, "the rest": 2}, "shares_within_0.3_eV_of_the_conduction_band_bottom_percent": {"Np 5f": 49, "W 5d": 34, "O 2p": 11, "Np 6d": 1, "the rest": 4}, "shares_of_the_highest_filled_state_percent": {"Np 5f": 72, "O 2p": 25, "the rest": 2}, "shares_of_the_lowest_empty_state_percent": {"Np 5f": 50, "W 5d": 37, "O 2p": 8, "Np 6d": 1, "the rest": 4}, "other_spins_edge_below_the_valence_band_top_eV": 0.93, "other_spins_edge_above_the_conduction_band_bottom_eV": 0.6, "top_and_bottom_have_opposite_spins": false}, "structure": {"cell": {"a": 13.365, "b": 7.398, "c": 7.885, "beta": 124.63}, "sites": [["Tl", "2a", 0, 0, 0], ["Tl", "2a", 0.2982, 0, 0.8061], ["Np", "2a", 0.632, 0, 0.01], ["Np", "2a", 0.6379, 0, 0.5143], ["W", "4b", 0.3866, 0.2496, 0.5073], ["O", "2a", 0.3382, 0, 0.4801], ["O", "2a", 0.5634, 0, 0.1743], ["O", "2a", 0.7008, 0, 0.8464], ["O", "2a", 0.9321, 0, 0.5617], ["O", "4b", 0.0071, 0.3046, 0.4647], ["O", "4b", 0.2648, 0.3073, 0.5758], ["O", "4b", 0.2669, 0.2946, 0.237], ["O", "4b", 0.4937, 0.2067, 0.801]], "relaxed_in": "r²SCAN+U (U = 1 eV on Np and 3 eV on W)", "starting_structure": "a calculated one from the Alexandria database"}, "ground_state": {"method": "r²SCAN+U", "program": "dft", "energy_above_hull_meV_per_atom": 67, "magnetic_order": "ferromagnetic", "kind_of_order_is_decided_in_this_method": false}, "notes_on_the_results": {"notes": ["The remaining notes are on the crystal's structure and ground state.", "The crystal's relaxation began in space group Imma with 18 atoms in the primitive cell, and didn't keep that symmetry.", "The magnetic order is undecided, since an order that lay near or below parallel spins in rougher runs has no final run on this structure.", "The electrons with a U may settle in several states, and this is the lowest that a search found in this cell. An order of f orbitals can distort a crystal far more here than it really does."]}, "run_times": {"this_property": ["r²SCAN+U single point with density of states (36 atoms, 75 k-points, 405-point k-mesh for the density of states, spin-polarised): 19 min on 16 vCPUs (Intel Xeon)."]}}